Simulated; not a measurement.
{"formula": "CrMnP2", "space_group": "P2_1/m", "property": "Bader charges", "method": {"name": "r²SCAN, with Bader's analysis of the density", "program": "our DFT code", "known_error": "In our tests on over 100 crystals, our DFT code's and VASP's mean charges of an element differed by 0.01 e in the median, and by about 0.3 e at most, in perchlorates, where our DFT code's match a calculation with all the electrons."}, "notes": ["Sites are numbered by element in the order of the structure's list, and are given only where an element's atoms differ by 0.05 e or more.", "A Bader charge is not an oxidation state: in a salt it's usually smaller, and in an alloy it also counts how the atoms share the space.", "Our own script averages the atoms' charges, and gives any maximum of the density on a bond between two like atoms of a non-metal or metalloid to those atoms.", "Electrons between the atoms, as in an electride, count as an atom's unless the density has a maximum there.", "The remaining notes are on the crystal's structure and ground state.", "r²SCAN puts the magnetic metals Cr, Fe and Co too low in energy beside many of their compounds, so one that has been made can seem unstable, most of all where that element is among its competing phases.", "r²SCAN can give a metal moments that are too large, or that the real one lacks, and can choose the wrong order."], "caution": "The crystal's structure or ground state is in some doubt; see the notes after the results.", "values": {"mean_charges_e": {"Cr": 1.03, "Mn": 0.94, "P": -0.99}, "charges_of_unlike_sites_e": {"P1": -0.96, "P2": -1.02}, "mean_basin_volumes_Å3": {"Cr": 9.9, "Mn": 10.1, "P": 18.7}}, "structure": {"cell": {"a": 5.609, "b": 3.451, "c": 5.935, "beta": 89.91}, "sites": [["Cr", "2e", 0.0031, 0.25, 0.2224], ["Mn", "2e", 0.5053, 0.25, 0.2665], ["P", "2e", 0.2282, 0.25, 0.5818], ["P", "2e", 0.7307, 0.25, 0.9123]], "relaxed_in": "r²SCAN", "starting_structure": "a calculated one from the Open Quantum Materials Database"}, "ground_state": {"method": "r²SCAN", "program": "our DFT code", "energy_above_hull_meV_per_atom": 16, "magnetic_order": "antiferromagnetic"}, "notes_on_the_results": {"notes": ["The remaining notes are on the crystal's structure and ground state.", "Another structure of this formula, one from the Materials Project in space group Pmc2_1, lies 10 meV per atom below the crystal.", "Against the structure on which the magnetic orders were first compared, the lowest one's relaxation strains the crystal by up to 1.5% and shifts atoms by up to 0.17 Å."]}, "run_times": {"this_property": ["Our DFT code, r²SCAN single point with Bader charges (16 atoms, 462 k-points, spin-polarised): 85 s on 16 vCPUs (AMD EPYC)."]}}